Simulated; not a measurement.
{"material": "Cu₃Se₂ on Ge(110)", "family": "metallic compounds on silicon and germanium", "design": {"semiconductor": "Ge", "face": "(110)", "contact": "Cu3Se2"}, "name": "Cu₃Se₂ on Ge(110)", "semiconductor": "Ge", "semiconductor_face": "(110)", "contact": "Cu3Se2", "contact_structure": "relaxed from COD 9009856", "contact_space_group": "P-42_1m", "spin": "none, so any magnetic order is left out", "terminating_element": null, "segregated_element": null, "method": "Periodic cells of alternating semiconductor and contact, each with two interfaces and its own orientation of the contact, which takes the strain. The learned potential PET-MAD chose each cell's endings and arrangement. Our DFT code then relaxed all but the semiconductor's middle in r²SCAN (PAW, 480 eV). A barrier joins r²SCAN's Fermi level to the bulk's HSE06 band edges through the electrostatic potential in that middle, with spin–orbit coupling in the valence edge. It and the interface energy are means of the cell's two interfaces. The interface energy is against the bulk semiconductor and the strained contact, whose strain energy is the learned potential's, at the chemical potentials given, which are in the middle of any range that is left free, and against the pure element for any added atoms. That with no reservoir has each cell at the potentials that favour it least, of those that the two crystals allow. A relaxation has settled once its forces are under 0.12 eV/Å and the next step promises under 0.03 eV, or once they are under 0.35 eV/Å and two steps have gained under 0.03 eV.", "check_against_measurements": {"summary": "This method failed its comparison with measurements on such contacts. Against published barriers of 12 compound contacts on Si and Ge, half of them sputtered nitrides and most with one reading, it was 0.30 eV off (root mean square). The difference between two contacts was 0.36 eV off, which is worse than the 0.26 eV of predicting none, and had the right sign in only 7 of 18 pairs that differ by 0.2 eV or more. Three of the nitrides, including the worst miss, had an amorphous layer at the interface, which the calculation lacks, but it fails without them too. SiGe and interface energies are unchecked. So these values are this method's, and aren't known to be a real contact's.", "properties": {}}, "known_limit": "In the comparison with measurements, six of the seven contacts on Ge whose electron barriers were calculated under 0.35 eV measure 0.49 to 0.60 eV. So a low calculated electron barrier on Ge, or a high one for holes, is probably not a real contact's.", "notes": ["with one cell, the barrier is that of the arrangement found, and another search could give a different one", "every interface is clean and at 0 K; the search lets the outer 3 to 4 Å of each crystal mix, which for a reactive metal can take up most or all of the contact, as that may be only 11 Å thick", "the search is short and can miss the lowest arrangement, and the barriers have no image lowering or band bending", "the k-mesh is shifted to leave out the zone's centre, so states at a band's very edge aren't sampled; a negative barrier means that the Fermi level lies in the band, and its size is rough", "VASP supplied the band edges' small steps from the k-mesh to the true extrema, and the spin–orbit shift"], "caution": "Some of these results are doubtful; see the notes after them.", "electron_barrier_eV": 0.67, "hole_barrier_eV": -0.02, "hse06_band_gap_eV": 0.65, "interface_energy_J_per_m2": 0.57, "interface_energy_with_no_reservoir_J_per_m2": 0.64, "values_are": "means over the cells", "cells_without_a_result": 0, "barrier_standard_error_eV": 0.14, "barrier_standard_error_is": "from the 0.14 eV by which such a contact's cells usually scatter", "chemical_potentials_against_the_elements_eV": {"Ge": 0.0, "Cu": -0.16, "Se": -0.24}, "cells": [{"contact_face": "(110)", "contact_strains_percent": [3.2, -5.0], "area_angstrom2": 113.9, "formula": "Cu58Ge129Se43", "electron_barrier_eV": 0.67, "hole_barrier_eV": -0.02, "interface_energy_J_per_m2": 0.57, "rough_electron_barriers_at_the_semiconductors_upper_and_lower_faces_from_the_field_in_its_middle_eV": [0.72, 0.62], "k_mesh": [4, 2, 1], "largest_force_eV_per_angstrom": 0.06, "relaxation_settled": true, "thickest_mixed_layer_angstrom": 0.7, "contact_atoms": 101, "contact_atoms_over_3.6_angstrom_from_the_semiconductors": 76, "structure_from_the_learned_potential": {"lattice_angstrom": [[-8.027, 5.676, 0.0], [-4.013, -11.351, 0.0], [0.795, -6.157, 42.079]], "species": ["Cu", "Cu", "Cu", "Se", "Cu", "Cu", "Se", "Cu", "Cu", "Cu", "Cu", "Se", "Se", "Se", "Se", "Cu", "Cu", "Cu", "Se", "Cu", "Se", "Cu", "Cu", "Cu", "Se", "Cu", "Se", "Se", "Se", "Ge", "Ge", "Ge", "Ge", "Ge", "Ge", "Ge", "Ge", "Ge", "Se", "Ge", "Ge", "Ge", "Ge", "Ge", "Ge", "Ge", "Ge", "Ge", "Ge", "Ge", "Ge", "Ge", "Ge", "Ge", "Ge", "Ge", "Ge", "Ge", "Ge", "Ge", "Ge", "Ge", "Ge", "Ge", "Ge", "Ge", "Ge", "Ge", "Ge", "Ge", "Ge", "Ge", "Ge", "Ge", "Ge", "Ge", "Ge", "Ge", "Ge", "Ge", "Ge", "Ge", "Ge", "Ge", "Ge", "Ge", "Ge", "Ge", "Ge", "Ge", "Ge", "Ge", "Ge", "Ge", "Ge", "Ge", "Ge", "Ge", "Ge", "Ge", "Ge", "Ge", "Ge", "Ge", "Ge", "Ge", "Ge", "Ge", "Ge", "Ge", "Ge", "Ge", "Ge", "Ge", "Ge", "Ge", "Ge", "Ge", "Ge", "Ge", "Ge", "Ge", "Ge", "Ge", "Ge", "Ge", "Ge", "Ge", "Ge", "Ge", "Ge", "Ge", "Ge", "Ge", "Ge", "Ge", "Ge", "Ge", "Ge", "Ge", "Ge", "Ge", "Ge", "Ge", "Ge", "Ge", "Ge", "Ge", "Ge", "Ge", "Ge", "Ge", "Ge", "Ge", "Ge", "Ge", "Ge", "Ge", "Ge", "Se", "Se", "Cu", "Se", "Se", "Cu", "Cu", "Cu", "Se", "Se", "Cu", "Cu", "Cu", "Cu", "Se", "Se", "Cu", "Cu", "Se", "Se", "Cu", "Cu", "Cu", "Se", "Cu", "Se", "Cu", "Cu", "Cu", "Cu", "Cu", "Cu", "Se", "Se", "Se", "Cu", "Cu", "Cu", "Se", "Se", "Se", "Cu", "Cu", "Cu", "Se", "Se", "Se", "Cu", "Cu", "Cu", "Cu", "Cu", "Cu", "Se", "Se", "Se", "Cu", "Cu", "Cu", "Cu", "Cu", "Cu", "Se", "Se", "Se", "Cu", "Cu", "Cu", "Se", "Se", "Se"], "cartesian_positions_angstrom": [[-0.452, -0.541, -17.51], [-8.367, -4.204, -17.492], [-4.265, -2.345, -17.451], [-4.334, 2.273, -16.74], [-2.474, 0.759, -16.755], [-8.447, -6.622, -16.73], [-4.48, -7.162, -16.7], [-6.415, -1.012, -16.708], [-10.426, -2.799, -16.71], [-4.419, -4.777, -16.698], [-8.428, 2.788, -16.685], [-8.434, 0.396, -16.685], [-10.566, -5.193, -16.375], [-6.314, -3.373, -16.278], [-2.35, -1.582, -16.166], [-6.314, 1.294, -15.753], [-2.497, -6.141, -15.549], [-6.44, -8.097, -15.481], [-9.186, -2.211, -14.618], [-9.776, -6.481, -14.578], [-7.135, 2.967, -14.33], [-2.941, -0.224, -14.306], [-6.781, -1.897, -14.269], [-10.873, -3.991, -14.252], [-7.444, -6.142, -14.215], [-5.754, -4.305, -14.128], [-5.38, -9.76, -13.994], [-5.238, -0.048, -13.787], [-3.584, -5.161, -13.599], [-1.97, -2.995, -12.563], [-10.162, -2.97, -12.15], [-5.954, -3.036, -12.126], [-6.123, 2.935, -12.118], [-7.951, -7.189, -12.108], [-4.023, -1.481, -12.116], [-5.868, -8.493, -11.999], [-8.046, -1.72, -11.982], [-3.911, -6.952, -11.943], [-8.005, 4.525, -11.834], [-2.029, -4.107, -10.21], [-8.113, 0.022, -10.188], [-6.062, 1.372, -10.143], [-4.008, -0.015, -10.122], [-8.005, -5.71, -10.091], [-6.005, -4.29, -10.022], [-10.01, -4.272, -10.024], [-1.994, 1.416, -10.005], [-3.949, -5.611, -9.924], [-12.018, -5.63, -9.794], [-8.02, -1.352, -8.091], [-6.019, 2.78, -8.081], [-2.02, -2.869, -8.07], [-4.008, -1.399, -8.062], [-6.033, -2.82, -8.043], [-8.045, -7.098, -8.049], [-9.987, -2.829, -8.028], [-6.024, -8.501, -8.019], [-3.987, -7.11, -8.0], [-8.031, 4.181, -7.936], [-6.02, -4.257, -6.02], [-6.02, 1.419, -6.02], [-2.007, -4.257, -6.02], [-2.007, 1.419, -6.02], [-10.033, -4.257, -6.02], [-4.013, 0.0, -6.02], [-8.027, -5.676, -6.02], [0.0, 0.0, -6.02], [-4.013, -5.676, -6.02], [-8.027, 0.0, -6.02], [-4.013, -1.419, -4.013], [-8.027, -7.095, -4.013], [-8.027, 4.257, -4.013], [-4.013, -7.095, -4.013], [-8.027, -1.419, -4.013], [-6.02, -8.514, -4.013], [-6.02, -2.838, -4.013], [-10.033, -2.838, -4.013], [-2.007, -2.838, -4.013], [-6.02, 2.838, -4.013], [-2.007, 1.419, -2.007], [-6.02, -4.257, -2.007], [-10.033, -4.257, -2.007], [-2.007, -4.257, -2.007], [-6.02, 1.419, -2.007], [-4.013, -5.676, -2.007], [-4.013, 0.0, -2.007], [-8.027, 0.0, -2.007], [0.0, 0.0, -2.007], [-8.027, -5.676, -2.007], [-4.013, -7.095, 0.0], [-4.013, -1.419, 0.0], [-8.027, -1.419, 0.0], [-8.027, 4.257, 0.0], [-8.027, -7.095, 0.0], [-2.007, -2.838, 0.0], [-6.02, -8.514, 0.0], [-6.02, 2.838, 0.0], [-10.033, -2.838, 0.0], [-6.02, -2.838, 0.0], [-2.007, -4.257, 2.007], [-2.007, 1.419, 2.007], [-6.02, 1.419, 2.007], [-10.033, -4.257, 2.007], [-6.02, -4.257, 2.007], [0.0, 0.0, 2.007], [-4.013, -5.676, 2.007], [-8.027, -5.676, 2.007], [-8.027, 0.0, 2.007], [-4.013, 0.0, 2.007], [-8.027, 4.257, 4.013], [-4.013, -7.095, 4.013], [-8.027, -7.095, 4.013], [-8.027, -1.419, 4.013], [-4.013, -1.419, 4.013], [-10.033, -2.838, 4.013], [-2.007, -2.838, 4.013], [-6.02, -2.838, 4.013], [-6.02, 2.838, 4.013], [-6.02, -8.514, 4.013], [-10.033, -4.257, 6.02], [-2.007, -4.257, 6.02], [-6.02, -4.257, 6.02], [-6.02, 1.419, 6.02], [-2.007, 1.419, 6.02], [-8.027, 0.0, 6.02], [0.0, 0.0, 6.02], [-4.013, 0.0, 6.02], [-8.027, -5.676, 6.02], [-4.013, -5.676, 6.02], [-8.022, -1.434, 8.006], [-2.019, -2.831, 8.018], [-10.063, -2.833, 8.021], [-4.052, -7.08, 8.036], [-8.028, 4.247, 8.043], [-8.006, -7.087, 8.042], [-6.0, -2.831, 8.042], [-6.028, -8.543, 8.042], [-4.011, -1.388, 8.06], [-6.005, 2.817, 8.071], [-10.061, -4.362, 9.945], [-8.049, 0.025, 9.965], [-2.025, -4.266, 10.002], [-7.97, -5.613, 10.017], [-4.042, -5.649, 10.044], [-0.059, -0.086, 10.108], [-2.021, 1.428, 10.087], [-6.002, -4.148, 10.128], [-3.986, -0.011, 10.122], [-5.998, 1.426, 10.13], [-4.132, -7.297, 11.874], [-10.128, -2.948, 11.905], [-8.163, -1.377, 11.967], [-5.89, 3.075, 12.021], [-8.123, 4.092, 12.111], [-7.913, -6.838, 12.112], [-6.03, -2.584, 12.135], [-3.776, -1.498, 12.126], [-6.156, -8.598, 12.163], [-1.999, -3.189, 12.186], [-8.106, 0.266, 13.689], [-10.592, -4.416, 13.81], [-8.397, -5.183, 13.852], [-5.208, 1.892, 14.03], [-3.948, -6.424, 14.081], [-2.279, -4.618, 14.11], [-6.247, -6.093, 14.16], [-0.313, -0.43, 14.149], [-6.53, -3.622, 14.211], [-2.761, -0.526, 14.196], [-2.759, 1.83, 14.256], [-8.269, -7.505, 14.886], [-3.535, -8.476, 15.376], [-7.664, -1.038, 15.594], [-7.726, 3.784, 16.002], [-3.408, -3.706, 16.01], [-3.595, -1.319, 16.338], [-5.806, 2.245, 16.381], [-5.554, -9.39, 16.378], [-7.717, -5.817, 16.423], [-7.54, -3.376, 16.502], [-5.634, -7.001, 16.529], [-11.761, -5.253, 16.563], [-9.604, -2.005, 16.591], [-9.701, 0.419, 16.613], [-5.706, -0.175, 16.59], [-1.533, -2.791, 17.29], [-9.807, -6.771, 17.31], [-5.188, -4.596, 17.362], [-6.214, -8.368, 18.669], [-6.209, 1.037, 18.673], [-10.141, -0.856, 18.754], [-4.636, 2.885, 18.635], [-8.596, 1.089, 18.704], [-4.52, -6.527, 18.679], [-4.972, -10.552, 18.733], [-4.938, -1.134, 18.68], [-8.933, -3.059, 18.716], [-2.504, -1.009, 18.622], [-6.444, -2.991, 18.662], [-10.548, -4.859, 18.684], [-1.617, -2.818, 19.961], [-5.586, -4.795, 19.987], [-9.646, -6.687, 19.962], [-5.651, -9.525, 20.79], [-5.636, -0.092, 20.803], [-9.618, -2.005, 20.825], [-9.566, 0.462, 20.947], [-5.558, -7.117, 20.945], [-5.587, 2.335, 20.931], [-3.564, -1.416, 20.929], [-7.549, -3.356, 20.946], [-11.586, -5.223, 20.98], [-7.658, 3.701, 21.103], [-3.616, -3.849, 21.079], [-7.634, -5.78, 21.061], [-3.626, 0.926, 21.91], [-7.607, -1.001, 21.914], [-3.599, -8.556, 21.933], [-8.193, 4.857, 23.199], [-4.144, -2.7, 23.182], [-8.164, -4.612, 23.17], [-2.577, -0.796, 23.236], [-6.558, -2.742, 23.234], [-10.569, -4.623, 23.233], [-6.971, 2.675, 23.208], [-2.931, -4.894, 23.153], [-6.945, -6.785, 23.183], [-8.5, 0.814, 23.206], [-4.474, -6.741, 23.234], [-4.499, 2.756, 23.199]]}, "structure_relaxed_in_r2scan": {"lattice_angstrom": [[-8.027, 5.676, 0.0], [-4.013, -11.351, 0.0], [0.798, -6.155, 42.053]], "species": ["Cu", "Cu", "Cu", "Se", "Cu", "Cu", "Se", "Cu", "Cu", "Cu", "Cu", "Se", "Se", "Se", "Se", "Cu", "Cu", "Cu", "Se", "Cu", "Se", "Cu", "Cu", "Cu", "Se", "Cu", "Se", "Se", "Se", "Ge", "Ge", "Ge", "Ge", "Ge", "Ge", "Ge", "Ge", "Ge", "Se", "Ge", "Ge", "Ge", "Ge", "Ge", "Ge", "Ge", "Ge", "Ge", "Ge", "Ge", "Ge", "Ge", "Ge", "Ge", "Ge", "Ge", "Ge", "Ge", "Ge", "Ge", "Ge", "Ge", "Ge", "Ge", "Ge", "Ge", "Ge", "Ge", "Ge", "Ge", "Ge", "Ge", "Ge", "Ge", "Ge", "Ge", "Ge", "Ge", "Ge", "Ge", "Ge", "Ge", "Ge", "Ge", "Ge", "Ge", "Ge", "Ge", "Ge", "Ge", "Ge", "Ge", "Ge", "Ge", "Ge", "Ge", "Ge", "Ge", "Ge", "Ge", "Ge", "Ge", "Ge", "Ge", "Ge", "Ge", "Ge", "Ge", "Ge", "Ge", "Ge", "Ge", "Ge", "Ge", "Ge", "Ge", "Ge", "Ge", "Ge", "Ge", "Ge", "Ge", "Ge", "Ge", "Ge", "Ge", "Ge", "Ge", "Ge", "Ge", "Ge", "Ge", "Ge", "Ge", "Ge", "Ge", "Ge", "Ge", "Ge", "Ge", "Ge", "Ge", "Ge", "Ge", "Ge", "Ge", "Ge", "Ge", "Ge", "Ge", "Ge", "Ge", "Ge", "Ge", "Ge", "Ge", "Ge", "Ge", "Ge", "Se", "Se", "Cu", "Se", "Se", "Cu", "Cu", "Cu", "Se", "Se", "Cu", "Cu", "Cu", "Cu", "Se", "Se", "Cu", "Cu", "Se", "Se", "Cu", "Cu", "Cu", "Se", "Cu", "Se", "Cu", "Cu", "Cu", "Cu", "Cu", "Cu", "Se", "Se", "Se", "Cu", "Cu", "Cu", "Se", "Se", "Se", "Cu", "Cu", "Cu", "Se", "Se", "Se", "Cu", "Cu", "Cu", "Cu", "Cu", "Cu", "Se", "Se", "Se", "Cu", "Cu", "Cu", "Cu", "Cu", "Cu", "Se", "Se", "Se", "Cu", "Cu", "Cu", "Se", "Se", "Se"], "cartesian_positions_angstrom": [[-0.472, -0.558, -17.496], [-8.393, -4.221, -17.472], [-4.286, -2.352, -17.442], [-4.326, 2.253, -16.75], [-2.453, 0.764, -16.755], [-8.423, -6.64, -16.732], [-4.497, -7.164, -16.7], [-6.407, -1.031, -16.701], [-10.422, -2.786, -16.695], [-4.419, -4.768, -16.647], [-8.443, 2.764, -16.669], [-8.436, 0.377, -16.661], [-10.61, -5.176, -16.399], [-6.338, -3.377, -16.256], [-2.358, -1.576, -16.152], [-6.276, 1.246, -15.717], [-2.481, -6.164, -15.492], [-6.454, -8.082, -15.462], [-9.22, -2.3, -14.61], [-9.807, -6.468, -14.658], [-7.037, 2.924, -14.286], [-2.941, -0.238, -14.279], [-6.826, -1.899, -14.233], [-10.943, -3.971, -14.209], [-7.481, -6.165, -14.198], [-5.787, -4.337, -14.107], [-5.412, -9.748, -13.978], [-5.242, -0.067, -13.761], [-3.603, -5.164, -13.605], [-1.944, -3.024, -12.547], [-10.135, -2.889, -12.103], [-5.918, -3.04, -12.103], [-6.106, 2.974, -12.051], [-7.925, -7.206, -12.061], [-3.985, -1.508, -12.073], [-5.856, -8.5, -11.956], [-7.991, -1.702, -11.905], [-3.937, -6.935, -11.93], [-7.984, 4.561, -11.864], [-2.032, -4.087, -10.193], [-8.105, 0.053, -10.143], [-6.053, 1.389, -10.117], [-4.01, -0.006, -10.115], [-8.002, -5.712, -10.065], [-6.012, -4.298, -10.008], [-10.019, -4.293, -10.031], [-1.987, 1.409, -9.977], [-3.944, -5.597, -9.913], [-12.024, -5.638, -9.795], [-8.019, -1.373, -8.081], [-6.013, 2.796, -8.062], [-2.022, -2.855, -8.058], [-4.013, -1.398, -8.056], [-6.028, -2.82, -8.041], [-8.046, -7.104, -8.034], [-9.988, -2.828, -8.038], [-6.023, -8.493, -8.009], [-3.987, -7.114, -8.002], [-8.027, 4.182, -7.934], [-6.02, -4.257, -6.02], [-6.02, 1.419, -6.02], [-2.007, -4.257, -6.02], [-2.007, 1.419, -6.02], [-10.033, -4.257, -6.02], [-4.013, 0.0, -6.02], [-8.027, -5.676, -6.02], [0.0, 0.0, -6.02], [-4.013, -5.676, -6.02], [-8.027, 0.0, -6.02], [-4.013, -1.419, -4.013], [-8.027, -7.095, -4.013], [-8.027, 4.257, -4.013], [-4.013, -7.095, -4.013], [-8.027, -1.419, -4.013], [-6.02, -8.514, -4.013], [-6.02, -2.838, -4.013], [-10.033, -2.838, -4.013], [-2.007, -2.838, -4.013], [-6.02, 2.838, -4.013], [-2.007, 1.419, -2.007], [-6.02, -4.257, -2.007], [-10.033, -4.257, -2.007], [-2.007, -4.257, -2.007], [-6.02, 1.419, -2.007], [-4.013, -5.676, -2.007], [-4.013, 0.0, -2.007], [-8.027, 0.0, -2.007], [0.0, 0.0, -2.007], [-8.027, -5.676, -2.007], [-4.013, -7.095, 0.0], [-4.013, -1.419, 0.0], [-8.027, -1.419, 0.0], [-8.027, 4.257, 0.0], [-8.027, -7.095, 0.0], [-2.007, -2.838, 0.0], [-6.02, -8.514, 0.0], [-6.02, 2.838, 0.0], [-10.033, -2.838, 0.0], [-6.02, -2.838, 0.0], [-2.007, -4.257, 2.007], [-2.007, 1.419, 2.007], [-6.02, 1.419, 2.007], [-10.033, -4.257, 2.007], [-6.02, -4.257, 2.007], [0.0, 0.0, 2.007], [-4.013, -5.676, 2.007], [-8.027, -5.676, 2.007], [-8.027, 0.0, 2.007], [-4.013, 0.0, 2.007], [-8.027, 4.257, 4.013], [-4.013, -7.095, 4.013], [-8.027, -7.095, 4.013], [-8.027, -1.419, 4.013], [-4.013, -1.419, 4.013], [-10.033, -2.838, 4.013], [-2.007, -2.838, 4.013], [-6.02, -2.838, 4.013], [-6.02, 2.838, 4.013], [-6.02, -8.514, 4.013], [-10.033, -4.257, 6.02], [-2.007, -4.257, 6.02], [-6.02, -4.257, 6.02], [-6.02, 1.419, 6.02], [-2.007, 1.419, 6.02], [-8.027, 0.0, 6.02], [0.0, 0.0, 6.02], [-4.013, 0.0, 6.02], [-8.027, -5.676, 6.02], [-4.013, -5.676, 6.02], [-8.018, -1.442, 7.997], [-2.022, -2.825, 8.018], [-10.06, -2.828, 8.016], [-4.045, -7.085, 8.031], [-8.027, 4.237, 8.035], [-8.0, -7.09, 8.039], [-5.999, -2.827, 8.032], [-6.021, -8.536, 8.034], [-4.019, -1.398, 8.048], [-6.003, 2.831, 8.065], [-10.046, -4.363, 9.934], [-8.052, 0.029, 9.943], [-2.018, -4.274, 9.994], [-7.968, -5.622, 10.016], [-4.042, -5.648, 10.037], [-0.054, -0.08, 10.088], [-2.013, 1.427, 10.069], [-6.003, -4.149, 10.107], [-3.986, 0.002, 10.09], [-6.006, 1.435, 10.125], [-4.115, -7.299, 11.861], [-10.112, -2.94, 11.886], [-8.15, -1.373, 11.935], [-5.872, 3.079, 12.041], [-8.111, 4.096, 12.091], [-7.886, -6.832, 12.123], [-6.026, -2.584, 12.112], [-3.778, -1.48, 12.099], [-6.149, -8.6, 12.138], [-2.01, -3.168, 12.167], [-8.131, 0.281, 13.672], [-10.587, -4.395, 13.835], [-8.413, -5.19, 13.851], [-5.151, 1.866, 14.042], [-3.965, -6.452, 14.103], [-2.311, -4.641, 14.084], [-6.255, -6.064, 14.162], [-0.282, -0.391, 14.14], [-6.561, -3.594, 14.215], [-2.729, -0.554, 14.176], [-2.678, 1.805, 14.245], [-8.193, -7.52, 14.886], [-3.528, -8.48, 15.392], [-7.674, -1.077, 15.52], [-7.732, 3.777, 15.978], [-3.418, -3.699, 15.99], [-3.607, -1.316, 16.338], [-5.776, 2.238, 16.345], [-5.558, -9.39, 16.418], [-7.739, -5.81, 16.433], [-7.527, -3.384, 16.518], [-5.655, -6.994, 16.504], [-11.755, -5.256, 16.544], [-9.598, -1.987, 16.619], [-9.693, 0.453, 16.597], [-5.733, -0.206, 16.588], [-1.547, -2.781, 17.286], [-9.822, -6.775, 17.292], [-5.19, -4.596, 17.359], [-6.214, -8.363, 18.662], [-6.235, 1.018, 18.646], [-10.138, -0.846, 18.76], [-4.655, 2.865, 18.612], [-8.615, 1.105, 18.702], [-4.52, -6.525, 18.664], [-4.956, -10.548, 18.724], [-4.931, -1.137, 18.686], [-8.926, -3.058, 18.721], [-2.513, -1.001, 18.614], [-6.444, -2.996, 18.674], [-10.541, -4.869, 18.687], [-1.622, -2.799, 19.962], [-5.595, -4.805, 19.986], [-9.646, -6.702, 19.947], [-5.658, -9.53, 20.785], [-5.658, -0.096, 20.789], [-9.628, -2.006, 20.824], [-9.577, 0.469, 20.939], [-5.555, -7.127, 20.916], [-5.572, 2.334, 20.902], [-3.56, -1.395, 20.924], [-7.549, -3.361, 20.954], [-11.572, -5.22, 20.977], [-7.661, 3.699, 21.095], [-3.635, -3.834, 21.067], [-7.648, -5.788, 21.053], [-3.637, 0.93, 21.897], [-7.602, -1.012, 21.907], [-3.604, -8.557, 21.936], [-8.191, 4.85, 23.194], [-4.154, -2.701, 23.176], [-8.175, -4.624, 23.174], [-2.573, -0.79, 23.215], [-6.568, -2.749, 23.233], [-10.582, -4.628, 23.24], [-6.972, 2.664, 23.197], [-2.923, -4.891, 23.121], [-6.952, -6.795, 23.167], [-8.509, 0.808, 23.175], [-4.487, -6.734, 23.216], [-4.512, 2.753, 23.181]]}}], "notes_on_the_results": {"notes": ["at hole barriers under 0.02 eV the Fermi level is inside r²SCAN's own valence band, whose holes may hold the barrier up", "the search could add or remove atoms at the chemical potentials given, as if from a reservoir, and the interface energy includes what that gained; had the two crystals been their only source, with pure elements left over, the same cells would give 0.64 J/m², or less if those elements reacted in turn"]}, "run_times": ["structure search with the learned potential PET-MAD (230 atoms): 1,322 s on 16 vCPUs (AMD EPYC).", "r²SCAN relaxation in our DFT code (230 atoms): 854 s on 60 vCPUs (Intel Xeon).", "r²SCAN single point in our DFT code (230 atoms): 970 s on 60 vCPUs (AMD EPYC)."]}